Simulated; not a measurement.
{"formula": "V6AuSb", "space_group": "Pm-3", "property": "relaxed structure and formation energy", "method": {"name": "r²SCAN", "program": "our DFT code", "known_error": "On magnetic metals in our tests, it missed measured formation enthalpies by 0.08 eV per atom and volumes by 2% on average. Its competing phases and elements may have used any of our builds. Put on one zero, their energies agreed within 0.13 meV per atom in nine of ten, but about one magnetic run in fifty ended in another state."}, "notes": ["A learned potential took the relaxation's first steps, and DFT finished it. No distortion of lower symmetry was looked for, except any that an order of spins or orbitals brings, so the crystal may be unstable against one.", "The values with spin–orbit coupling rest on a further run, with no atom moved and the spins started along c. All the others leave it out. In our tests on six compounds, our DFT code and VASP differed by 0.01 eV per atom on average in the coupling's effect on the formation energy.", "The hull is built from a list of measured and predicted phases of these elements, in the same method. Most of those were relaxed by a learned potential and then loosely by DFT, which in a few left the potential's cell as it was.", "In our tests the cohesive energies of 22 transition metals missed by 0.4 eV per atom on average, and a compound carries its elements' errors in proportion.", "The states at the Fermi level are averaged over about 0.1 eV.", "The formation energy is relative to bcc V, fcc Au and rhombohedral Sb.", "Our list of phases has no other structure of this formula, so none was compared.", "r²SCAN can give a metal moments that are too large, or that the real one lacks, and can choose the wrong order."], "caution": "Some of these results are doubtful; see the notes after them.", "values": {"formation_energy_eV_per_atom": -0.177, "energy_above_hull_meV_per_atom": 22, "cohesive_energy_eV_per_atom": 4.43, "band_gap_eV": 0.0, "states_at_fermi_level_per_eV_per_atom": 0.43, "unenhanced_sommerfeld_coefficient_mJ_per_K2_per_mol_of_atoms": 1.02, "density_g_per_cm3": 8.56, "volume_Å3_per_atom": 15.15, "magnetic_order": "antiferromagnetic", "kind_of_order_is_decided_in_this_method": true, "net_moment_μB_per_formula_unit": 0.0, "formation_energy_with_spin_orbit_eV_per_atom": -0.194, "band_gap_with_spin_orbit_eV": 0.0, "states_at_fermi_level_with_spin_orbit_per_eV_per_atom": 0.43, "dimensions_of_bonding": 3, "is_polar": false, "nearest_neighbours_Å": {"V–V": 2.45, "V–Au": 2.76, "V–Sb": 2.77}, "neighbours": {"V": "10 V (1 at 2.45, 1 at 2.50 and 8 at 3.03 Å), 2 Au at 2.76 Å and 2 Sb at 2.77 Å", "Au": "12 V at 2.76 Å [icosahedron]", "Sb": "12 V at 2.77 Å [icosahedron]"}, "lowest_mixture_of_other_formulas": [{"formula": "V3Au", "space_group": "Pm-3n", "share_of_atoms": 0.5, "formation_energy_eV_per_atom": -0.121, "structure_is_from": "the Materials Project"}, {"formula": "V3Sb", "space_group": "Pm-3n", "share_of_atoms": 0.5, "formation_energy_eV_per_atom": -0.278, "structure_is_from": "the Materials Project"}], "energy_above_that_mixture_meV_per_atom": 22}, "structure": {"cell": {"a": 4.949}, "sites": [["V", "6f", 0.247, 0, 0.5], ["Au", "1a", 0, 0, 0], ["Sb", "1b", 0.5, 0.5, 0.5]], "relaxed_in": "r²SCAN", "before_relaxation": {"source": "a calculated one from the Open Quantum Materials Database", "space_group": "Pm-3", "cell": {"a": 4.889}, "sites": [["V", "6f", 0.247, 0, 0.5], ["Au", "1a", 0, 0, 0], ["Sb", "1b", 0.5, 0.5, 0.5]]}}, "notes_on_the_results": {"notes": ["In its magnetic order, a distortion strains the crystal by up to 1.0% and shifts atoms by up to 0.04 Å, which is averaged out in the structure that is given."]}, "run_times": {"relaxation_and_ground_state": ["The learned potential PET-OMat, first guess at the structure, which DFT may not use (8 atoms): 6 s on 4 vCPUs (AMD EPYC).", "Our DFT code, r²SCAN single point, 13 runs (8 atoms): from 7 s (250 k-points, light settings) to 29 s (250 k-points, spin-polarised, light settings) on 4 vCPUs (AMD EPYC), summing to 3.4 min.", "Our DFT code, r²SCAN single point, 7 runs (spin-polarised): from 8 s (16 atoms, 5×5×5 k-mesh, light settings) to 30 s (16 atoms, 216 k-points, light settings) on 16 vCPUs (AMD EPYC), summing to 2.1 min.", "Our DFT code, r²SCAN relaxation, 4 runs (spin-polarised): from 8 s (8 atoms, 432 k-points, 4 steps) to 39 s (16 atoms, 6×6×6 k-mesh, 6 steps) on 16 vCPUs (AMD EPYC), summing to 74 s.", "Our DFT code, r²SCAN single point with band energies (8 atoms, 686 k-points, bands at 342 k-points, spin-polarised): 36 s on 16 vCPUs (AMD EPYC).", "Our DFT code, r²SCAN single point with density of states (8 atoms, 160 k-points, 1,280-point k-mesh for the density of states, spin-polarised): 16 s on 16 vCPUs (AMD EPYC).", "Our DFT code, r²SCAN+SOC single point with density of states (8 atoms, 160 k-points, 1,280-point k-mesh for the density of states): 2.2 min on 16 vCPUs (AMD EPYC).", "Together these used 1.9 vCPU-hours."]}}